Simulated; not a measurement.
{"formula": "CsFe(SO4)2", "space_group": "P-3", "property": "refractive index and optical absorption", "method": {"name": "r²SCAN+U by independent particles, moved to HSE06's gap, without excitons, local fields, phonons or spin–orbit coupling", "program": "dft", "known_error": "We have no test on magnets, and in our tests on 54 other crystals with direct gaps over 1.2 eV, it missed the refractive index measured below the gap by 3% on average."}, "notes": ["In a magnet one shift for all transitions is crude, and those within an ion's own shell, which colour many such crystals, are missing.", "The onsets share the error of HSE06's gap. In our tests on 44 magnetic insulators of 3d metals, HSE06 missed the measured gap, mostly an edge of absorption, by 0.7 eV on average, and was usually too wide.", "The remaining notes are on the crystal's structure and ground state.", "In our tests on oxides, the gap in r²SCAN with a U missed measured ones by 0.5 eV on average, and was about as often too wide as too narrow.", "r²SCAN+U can choose the wrong magnetic order, or give one to a crystal that really has none."], "caution": "Some of these results are doubtful; see the notes after them.", "values": {"refractive_index_at_long_wavelengths": 1.68, "electronic_permittivity": 2.81, "refractive_index_at_589_nm": 1.72, "birefringence_at_long_wavelengths": 0.001, "birefringence_at_589_nm": 0.003, "abbe_number": 21, "onset_of_direct_absorption_at_1_per_μm_eV": 3.83, "onset_above_band_gap_eV": 0.11, "onset_of_direct_absorption_at_10_per_μm_eV": 3.91, "direct_absorption_at_589_nm_per_μm": 0, "efficiency_of_an_ideal_solar_cell_0.5_μm_thick_by_direct_absorption_percent": 0.3}, "structure": {"cell": {"a": 4.914, "c": 8.817}, "sites": [["Cs", "1a", 0, 0, 0], ["Fe", "1b", 0, 0, 0.5], ["S", "2d", "1/3", "2/3", 0.3095], ["O", "2d", "1/3", "2/3", 0.1446], ["O", "6g", 0.0753, 0.3609, 0.3661]], "relaxed_in": "r²SCAN+U (U = 2.5 eV on Fe)", "starting_structure": "a calculated one from the Materials Project"}, "ground_state": {"method": "r²SCAN+U", "program": "dft", "energy_above_hull_meV_per_atom": 0, "magnetic_order": "antiferromagnetic"}, "notes_on_the_results": {"notes": ["Every transition is moved up by 1.12 eV, which makes the least direct gap 3.72 eV, as in HSE06. That is also its band gap.", "The transition across r²SCAN+U's least direct gap is forbidden or nearly so: its Kane energy 2|p|²/m is under 0.01 eV. No transition at that point up to 3.0 eV higher has a mean Kane energy of 1 eV.", "The polarisations' onsets lie close together: their spread, from where one reaches 1 per μm to where all do, is 0.06 eV.", "Up to 11 eV, the mean ε₂, smoothed, has peaks of 3.0 at 4.1 eV, 1.4 at 5.1 eV, 1.4 at 6.8 eV and 0.38 at 8.1 eV.", "The order of its spins splits polarisations that the given structure makes alike, so the spread of the onsets is unsure, and the birefringence may owe something to that order."]}, "run_times": {"this_property": ["HSE06 single point with band energies (24 atoms, 30 k-points, bands at 8 k-points, spin-polarised): 66 s on 16 vCPUs (AMD EPYC).", "r²SCAN+U single point with independent-particle optics, 2 runs (24 atoms, 144 k-points, spin-polarised): 52 s (1 k-point for the optics, 50 empty bands) and 26 min (87 empty bands) on 16 vCPUs.", "Together these used 7.5 vCPU-hours."]}}